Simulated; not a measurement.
{"formula": "MgZnSe2", "space_group": "Pmn2_1", "property": "Seebeck coefficient against doping and temperature", "of": {"carriers": "electrons"}, "method": {"name": "Boltzmann equation at a constant relaxation time, on r²SCAN's bands with spin–orbit coupling and without rVV10", "program": "The DFT code and BoltzTraP2 26.3.1"}, "notes": ["BoltzTraP2 interpolated the bands from 112 k-points that symmetry leaves distinct, and misses further points near the edges by about 1 meV.", "Each mass is that of one parabolic band with as many electrons and the same conductivity or Seebeck coefficient.", "The values without an axis are for grains of all orientations side by side.", "While one sign of carrier conducts, the coefficient depends on how the relaxation time changes with energy, and not on its length. The second set of values has scattering in proportion to the density of states, which in doped crystals missed measurements by more, nearly always falling short, and sometimes had the wrong sign.", "The highest power factor is sought among the dopings of 10¹⁷ to 10²¹ per cm³ that give the coefficient the carriers' own sign, and leave the Fermi level within 0.5 eV of the gap.", "Doping only moves the Fermi level in the static crystal's bands, which is crude at 10²¹ per cm³. Phonon drag and polarons are left out, and whether the crystal can be so doped or so heated isn't calculated.", "The remaining notes are on the crystal's structure and ground state.", "The gap in r²SCAN+rVV10 is typically 20 to 30% too narrow, by our tests."], "caution": "Some of these results are doubtful; see the notes after them.", "values": {"net_doping_per_cm3": [1e+18, 1e+19, 1e+20, 1e+21], "seebeck_coefficient_microvolt_per_K": {"300 K": [-275, -108, -28, null], "600 K": [-365, -180, -56, null], "900 K": [-420, -229, -83, null]}, "seebeck_coefficient_with_scattering_by_density_of_states_microvolt_per_K": {"300 K": [-226, -72, -10, null], "600 K": [-312, -132, -21, null], "900 K": [-363, -174, -34, null]}, "seebeck_coefficient_by_axis_microvolt_per_K": {"a": {"300 K": [-276, -108, -29, null], "600 K": [-366, -181, -58, null], "900 K": [-423, -232, -89, null]}, "b": {"300 K": [-275, -108, -28, null], "600 K": [-365, -179, -55, null], "900 K": [-420, -229, -83, null]}, "c": {"300 K": [-275, -107, -27, null], "600 K": [-364, -178, -52, null], "900 K": [-418, -226, -76, null]}}, "conductivity_over_relaxation_time_1e18_per_ohm_m_s": {"300 K": [0.15, 1.4, 11, null], "600 K": [0.14, 1.4, 11, null], "900 K": [0.13, 1.3, 11, null]}, "conductivity_over_relaxation_time_by_axis_1e18_per_ohm_m_s": {"a": {"300 K": [0.16, 1.6, 13, null], "600 K": [0.15, 1.5, 13, null], "900 K": [0.15, 1.4, 12, null]}, "b": {"300 K": [0.14, 1.3, 10, null], "600 K": [0.13, 1.2, 10, null], "900 K": [0.12, 1.2, 9.7, null]}, "c": {"300 K": [0.15, 1.5, 11, null], "600 K": [0.14, 1.4, 11, null], "900 K": [0.13, 1.3, 10, null]}}, "fermi_level_above_the_conduction_band_bottom_eV": {"300 K": [-0.01, 0.08, 0.37, null], "600 K": [-0.09, 0.06, 0.36, null], "900 K": [-0.18, 0.02, 0.35, null]}, "conductivity_mass_in_electron_masses": {"300 K": [0.19, 0.19, 0.25, null], "600 K": [0.2, 0.2, 0.25, null], "900 K": [0.21, 0.22, 0.26, null]}, "seebeck_mass_in_electron_masses": {"300 K": [0.18, 0.18, 0.2, null], "600 K": [0.18, 0.19, 0.2, null], "900 K": [0.19, 0.19, 0.21, null]}, "highest_power_factor_over_relaxation_time_1e10_W_per_m_K2_s": {"300 K": 1.7, "600 K": 4.7, "900 K": 8.3}, "doping_at_that_power_factor_per_cm3": {"300 K": 7e+18, "600 K": 2e+19, "900 K": 4e+19}, "seebeck_coefficient_at_that_power_factor_microvolt_per_K": {"300 K": -134, "600 K": -135, "900 K": -136}, "gap_of_these_bands_eV": 2.45}, "structure": {"cell": {"a": 4.079, "b": 7.131, "c": 6.657}, "sites": [["Mg", "2a", 0, 0.0864, 0], ["Zn", "2a", 0, 0.4209, 0.499], ["Se", "2a", 0, 0.0958, 0.6168], ["Se", "2a", 0, 0.4262, 0.129]], "relaxed_in": "r²SCAN+rVV10", "starting_structure": "a calculated one from the Alexandria database"}, "ground_state": {"method": "r²SCAN+rVV10", "program": "dft", "energy_above_hull_meV_per_atom": 27, "magnetic_order": "none"}, "notes_on_the_results": {"notes": ["The bands have a gap of 2.45 eV, against a gap of 2.56 eV without spin–orbit coupling.", "Within 0.3 eV of their bottom, the conduction bands have minima at Γ (one valley).", "A null Seebeck coefficient at one doping is where the Fermi level would lie over 0.5 eV beyond the gap, which wasn't calculated."], "on_the_method": {"known_error": "In our only tests with gaps over 1 eV in r²SCAN, on three oxides and TiCoSb, whose gaps reach 2.2 eV, it fell short of all 14 measured coefficients, typically by a third."}}, "run_times": {"this_property": ["r²SCAN single point, 2 runs (8 atoms): 9 s (54 k-points) and 15 s (192 k-points) on 4 vCPUs (AMD EPYC).", "r²SCAN single point with band energies, 2 runs (8 atoms, 54 k-points): 8 s (bands at 4 k-points) and 14 s (bands at 87 k-points) on 4 vCPUs (AMD EPYC).", "r²SCAN+SOC single point with band energies, 3 runs (8 atoms, 54 k-points): from 15 s (bands at 25 k-points) to 28 s (bands at 55 k-points) on 16 vCPUs, summing to 71 s.", "r²SCAN+SOC single point with band energies (8 atoms, 54 k-points, bands at 4 k-points): 25 s on 4 vCPUs (AMD EPYC).", "BoltzTraP2, band interpolation and Boltzmann transport (8 atoms, 16 bands, 112 irreducible k-points): 15 s on 4 vCPUs (AMD EPYC).", "BoltzTraP2, band interpolation and search for valleys (8 atoms, 16 bands, 112 irreducible k-points): 11 s on 4 vCPUs (AMD EPYC).", "Together these used 25 vCPU-minutes."]}}